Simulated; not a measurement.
{"formula": "NiCu3Au2", "space_group": "Cmmm", "property": "plasma frequency and Fermi velocity", "method": {"name": "r²SCAN", "program": "The DFT code and BoltzTraP2 26.3.1", "known_error": "In our tests on 28 metals, its plasma frequencies missed the measured ones by 13% in the median and were mostly too high, most of all in the magnets Fe and FeSn, at 1.7 and 2.6 times the measured."}, "notes": ["BoltzTraP2 interpolated the bands from 3860 irreducible k-points. The sums over the Fermi surface are at 300 K, without spin–orbit coupling. The plasma frequency is Drude's, unscreened. All electrons are taken to have one mean free path λ, which isn't calculated. Correlations that make electrons heavier are left out."], "structure": {"cell": {"a": 3.898, "b": 11.739, "c": 7.003}, "sites": [["Ni", "4i", 0, 0.1685, 0], ["Cu", "4k", 0, 0, 0.2379], ["Cu", "8n", 0, 0.3267, 0.2281], ["Au", "2b", 0.5, 0, 0], ["Au", "2c", 0.5, 0, 0.5], ["Au", "4j", 0, 0.1664, 0.5]], "relaxed_in": "r²SCAN", "starting_structure": "a calculated one from the Alexandria database"}, "values": {"plasma_frequency_eV": 5.9, "rms_fermi_velocity_1e5_m_per_s": 7.45, "resistivity_times_mean_free_path_1e-16_ohm_m2": 10.9, "lowest_plasma_frequency_eV": 5.47, "highest_plasma_frequency_eV": 6.39, "resistivity_times_mean_free_path_along_best_axis_1e-16_ohm_m2": 9.74, "resistivity_times_mean_free_path_along_worst_axis_1e-16_ohm_m2": 12.2}, "ground_state": {"method": "r²SCAN", "program": "dft", "energy_above_hull_meV_per_atom": 55, "magnetic_order": "none"}, "notes_on_the_results": {"notes": ["The plasma frequency is 6.39 eV along c, 5.81 along a and 5.47 along b, with a root mean square of 5.90. On their own k-mesh, these sums have 0.32 states per eV and atom at the Fermi level.", "The resistivity times λ is 9.74 × 10⁻¹⁶ Ω m² along c, 11.1 along a and 12.2 along b, with a harmonic mean of 10.9."]}, "run_times": {"this_property": ["r²SCAN single point with band energies, 14 runs (12 atoms, 300 k-points): from 15 s (bands at 320 k-points) to 50 s (bands at 714 k-points) on 16 vCPUs, summing to 5.7 min.", "BoltzTraP2, band interpolation and Boltzmann transport, 4 runs (12 atoms): from 11 s (8 bands, 99 irreducible k-points) to 19 s (7 bands, 1,428 irreducible k-points) on 4 vCPUs (AMD EPYC), summing to 57 s.", "BoltzTraP2, band interpolation and Boltzmann transport (12 atoms, 8 bands, 3,860 irreducible k-points): 63 s on 32 vCPUs (AMD EPYC).", "Together these used 2.1 vCPU-hours."]}}